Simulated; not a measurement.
{"formula": "C15H8N2OS", "space_group": "P2_1", "property": "band gap", "method": {"name": "HSE06, without phonons or spin–orbit coupling, but for the values that name the coupling", "program": "dft", "known_error": ""}, "notes": ["Coordinates of k are in the reciprocal axes of the conventional cell."], "values": {"band_gap_eV": 2.63, "gap_type": "indirect", "valence_top_at": "zone-boundary point k = (0, 0, 0.5)", "conduction_bottom_at": "zone-boundary point k = (0, 0.5, 0.5)", "least_direct_gap_eV": 2.82, "least_direct_gap_at": "zone-boundary point k = (0, 0, 0.5)", "band_gap_with_spin_orbit_eV": 2.63}, "structure": {"cell": {"a": 11.718, "b": 3.727, "c": 13.977, "beta": 106.89}, "sites": [["C", "2a", 0.0986, 0, 0.3494], ["C", "2a", 0.1075, 0.0498, 0.4491], ["C", "2a", 0.14, 0.6111, 0.0411], ["C", "2a", 0.1435, 0.688, 0.8689], ["C", "2a", 0.1886, 0.1195, 0.3091], ["C", "2a", 0.2008, 0.5788, 0.9669], ["C", "2a", 0.2031, 0.6634, 0.7969], ["C", "2a", 0.2094, 0.2192, 0.5104], ["C", "2a", 0.2902, 0.2866, 0.3679], ["C", "2a", 0.3008, 0.3319, 0.4691], ["C", "2a", 0.3178, 0.4459, 0.9934], ["C", "2a", 0.3204, 0.5382, 0.8231], ["C", "2a", 0.3354, 0.4366, 0.6465], ["C", "2a", 0.3771, 0.4312, 0.9212], ["C", "2a", 0.3921, 0.5389, 0.7513], ["H", "2a", 0.022, 0.8612, 0.3013], ["H", "2a", 0.0389, 0.9565, 0.4809], ["H", "2a", 0.0537, 0.7942, 0.851], ["H", "2a", 0.1605, 0.7529, 0.7212], ["H", "2a", 0.1782, 0.0763, 0.2306], ["H", "2a", 0.3588, 0.3778, 0.3358], ["H", "2a", 0.3612, 0.3598, 0.0695], ["H", "2a", 0.4682, 0.3352, 0.9396], ["O", "2a", 0.4979, 0.6228, 0.7781], ["N", "2a", 0.091, 0.6425, 0.1015], ["N", "2a", 0.2312, 0.2855, 0.6105], ["S", "2a", 0.4171, 0.5106, 0.562]], "relaxed_in": "r²SCAN+rVV10", "starting_structure": "a measured one from the Crystallography Open Database"}, "ground_state": {"method": "r²SCAN+rVV10", "program": "dft", "energy_above_hull_meV_per_atom": 273, "band_gap_eV": 1.99, "magnetic_order": "none"}, "notes_on_the_results": {"notes": ["Spin–orbit coupling doesn't change the gap in r²SCAN on this structure, and so is taken not to change HSE06's."]}, "run_times": {"this_property": ["HSE06 single point with band energies (54 atoms, 18 k-points, bands at 7 k-points): 88 s on 32 vCPUs (Intel Xeon).", "r²SCAN single point, 2 runs (54 atoms): 16 s (72 k-points) and 33 s (18 k-points) on 16 vCPUs.", "r²SCAN single point with band energies, 2 runs (54 atoms, 18 k-points): 19 s (bands at 56 k-points) and 26 s (bands at 42 k-points) on 16 vCPUs.", "r²SCAN+SOC single point with band energies (54 atoms, 18 k-points, with a search for the band edges over many further k-points): 4.4 min on 16 vCPUs (Intel Xeon).", "Together these used 2.4 vCPU-hours.", "Of these, the runs added for a study of the band edges with spin–orbit coupling (methods run: r²SCAN, r²SCAN+SOC) used 95 vCPU-minutes.", "A calculation may also rest on runs that weren't added for it."]}}